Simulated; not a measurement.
{"material": "amorphous SiO₂/largely crystalline HfO₂ with an oxide layer of 75% Y and 25% Tl", "family": "dipole layers between amorphous silica and largely crystalline hafnia", "design": {"dopant": "Tl", "codopant": "Y", "share": 75}, "added_cations_1e14_per_cm2": {"Tl": 1.81, "Y": 5.44}, "method": "Learned potentials made this structure. NEP89 quenched the two films, and PET-MAD relaxed them, and then, with every mass set to 25 u, melted the middle of the stack at 5000 K, held it at 3200 K for 4.5 ps, cooled it to 1400 K in 9 ps and then to 100 K, and relaxed it. r²SCAN at 500 eV (PAW, Γ point, dipole correction) then relaxed it for up to 12 steps, towards 0.12 eV/Å. Atoms tagged 0 stayed where the potentials put them, and those tagged 2 moved as one body. The undoped stacks' and crystalline oxides' values were calculated beforehand in the DFT code, with the same PAW files. A threshold shift is the vacuum step of a blank, which is the same stack with a layer of HfO₂, less this stack's.", "check_against_measurements": "This method missed its check: for six elements, differences between mean shifts were 0.32 V off, where 0.25 was allowed and predicting no change gives 0.44. That supports a large change's direction, and not its size. The other quantities are unchecked. No measured shift was compared for Tl. Measured with Y alone, in other stacks: −0.14 V for 0.1 nm of its oxide, and −0.22 V for 0.7 nm (Zheng et al., IEEE Transactions on Electron Devices, 2022).", "limits": "There is no silicon channel, gate metal or fixed charge, and the layer was put at the interface by hand. The potentials have no explicit long-range electrostatics. PET-MAD's energies favour large dipoles more than r²SCAN's do, so it probably exaggerates differences between layers. The slab's free faces can set its gap. The melt's height is fixed by an assumed volume for each oxide, which the added thickness mostly repeats.", "note": "This is one small glass. Its step scatters from glass to glass by 0.6 to 1.2 V, depending on the layer, so only the mean of many is a prediction. A state's shares are as the DFT code divides it among the atoms, and another division would give other shares.", "zero_of_the_shifts": "The blank only adds HfO₂ to HfO₂, which should shift nothing, yet its vacuum step lies 0.26 ± 0.05 V from that of the stack with no layer, for an unknown cause. So the zero of these shifts is unsure by about that much, and those from the blank were mostly more negative than the measured ones.", "threshold_shift_of_all_cells_V": {"mean": -0.614, "standard_error": 0.071, "cells": 126, "mean_from_the_stack_with_no_layer": -0.345}, "r2SCAN": {"vacuum_step_hafnia_less_silica_eV": -0.503, "slab_gap_eV": 4.242, "highest_filled_state_shares": {"O": 0.71, "Si": 0.01, "Hf": 0.04, "Y": 0.02, "Tl": 0.23}, "lowest_empty_state_shares": {"O": 0.39, "Si": 0.0, "Hf": 0.6, "Y": 0.0, "Tl": 0.0}, "threshold_shift_V": -1.319, "largest_force_left_eV_per_angstrom": 0.066, "dopants": {"Tl": {"effective_coordination_number": 4.79, "oxygen_bond_angstrom": 2.84, "share_of_its_oxygens_on_Si": 0.58, "share_of_its_oxygens_on_Hf": 0.42}, "Y": {"effective_coordination_number": 5.58, "oxygen_bond_angstrom": 2.265, "share_of_its_oxygens_on_Si": 0.56, "share_of_its_oxygens_on_Hf": 0.48}}, "Si_O_Si_bridges": 42, "oxygens_on_one_Si": 12, "O_O_bonds": 0}, "structure_from_the_learned_potentials": {"cell_angstrom": [10.5, 10.5, 29.0], "elements": "O O Si O O O O O O Si Si Si Si O O Si O Si O O O Si Si O O Si O O Si O O O O Si O Si Si O O Si O O O O O O O O Si O O O Si O O O O Si Si Si Si O Si Si O O O O O Si O O Hf O O Hf O Hf Hf O O O Hf Hf O O Hf O Hf O Hf O O O Hf O Hf O O O O O Hf O O O O O O O O O O O O O O O O Hf O O Hf Hf O O O Hf O O Hf Hf O O O Hf O O Hf Hf O Hf Hf Hf Y Y Y O O O O Y Tl O O O O O Y O Tl Y", "tags": "110010010100100011101110111010101001111001101001011001010110000100111010212121212121211122222212111112212222111211112111111211222211222212212122111111111111111111", "positions_angstrom": [[10.269, 7.4, 14.695], [4.253, 8.542, 9.812], [0.344, 5.976, 6.124], [9.718, 9.804, 5.313], [3.047, 3.76, 14.816], [4.152, 6.838, 7.811], [7.251, 0.693, 5.197], [4.258, 3.895, 10.511], [0.529, 8.757, 7.431], [8.579, 10.228, 10.486], [0.458, 9.596, 8.803], [3.5, 6.407, 6.384], [7.192, 8.318, 12.188], [6.832, 5.11, 6.674], [0.654, 3.058, 7.856], [5.507, 4.121, 6.543], [7.174, 10.31, 9.665], [9.822, 4.73, 12.708], [7.862, 5.546, 9.07], [6.113, 8.684, 7.817], [3.015, 10.037, 11.646], [4.439, 2.759, 9.293], [7.713, 5.686, 10.676], [4.323, 5.068, 5.927], [7.968, 6.631, 15.921], [2.881, 8.716, 10.678], [0.781, 5.287, 13.058], [5.189, 3.599, 8.051], [1.333, 2.04, 8.883], [5.562, 2.706, 5.671], [7.283, 7.206, 10.995], [8.28, 10.356, 7.4], [8.312, 9.49, 11.882], [6.818, 10.139, 8.084], [4.544, 0.043, 5.281], [10.428, 1.891, 11.603], [4.032, 5.032, 14.425], [2.48, 7.456, 11.561], [9.625, 9.334, 9.649], [5.759, 1.071, 5.834], [3.595, 9.379, 7.431], [3.28, 1.304, 13.321], [2.929, 2.279, 8.771], [9.48, 6.137, 7.054], [10.318, 0.617, 16.022], [8.721, 3.647, 7.404], [3.735, 7.748, 5.422], [1.69, 9.072, 9.669], [0.486, 8.895, 5.797], [0.915, 2.428, 10.417], [9.89, 3.102, 12.539], [1.92, 6.02, 6.602], [4.563, 8.34, 8.235], [5.506, 2.734, 12.749], [1.916, 9.595, 5.352], [5.102, 1.533, 10.054], [0.292, 7.362, 5.228], [2.188, 0.207, 12.969], [5.204, 4.068, 11.871], [8.717, 0.44, 5.929], [3.476, 9.358, 5.803], [0.119, 4.393, 5.645], [10.071, 3.192, 6.64], [8.767, 6.847, 14.554], [9.642, 1.796, 5.927], [0.574, 0.648, 8.427], [0.744, 0.794, 12.47], [9.16, 1.194, 10.866], [3.048, 6.251, 14.865], [8.234, 5.179, 7.541], [8.827, 5.223, 13.962], [5.866, 0.78, 7.43], [6.646, 5.961, 22.276], [1.316, 8.412, 18.152], [4.898, 7.075, 21.985], [4.839, 9.811, 16.225], [6.645, 4.588, 23.748], [5.047, 4.773, 19.552], [1.399, 3.298, 23.376], [6.35, 8.674, 16.708], [3.148, 4.589, 23.747], [6.699, 5.816, 20.186], [8.398, 8.548, 23.372], [3.044, 1.835, 18.328], [1.4, 9.803, 21.79], [3.316, 0.843, 16.341], [8.466, 4.591, 19.679], [1.319, 0.594, 18.231], [3.146, 5.961, 22.274], [3.147, 9.838, 23.748], [10.147, 0.715, 22.272], [10.147, 4.591, 23.749], [3.148, 2.148, 23.803], [6.648, 7.398, 23.801], [1.502, 9.692, 19.657], [1.399, 4.552, 21.792], [7.138, 7.274, 17.882], [10.162, 10.45, 20.169], [5.446, 0.232, 14.599], [4.699, 3.095, 18.321], [4.975, 6.271, 18.143], [8.396, 4.553, 21.794], [8.398, 3.297, 23.376], [1.726, 5.585, 17.769], [10.148, 2.149, 23.8], [3.146, 7.397, 23.799], [4.898, 1.826, 21.986], [10.148, 7.4, 23.8], [6.851, 3.303, 19.658], [3.364, 8.42, 19.657], [4.342, 5.116, 12.798], [8.396, 9.802, 21.788], [6.603, 0.526, 20.144], [8.742, 8.342, 18.38], [6.52, 8.5, 19.5], [3.179, 0.464, 20.053], [8.397, 7.077, 21.985], [1.592, 2.914, 17.277], [9.718, 3.504, 16.192], [6.502, 1.866, 18.351], [3.419, 8.45, 16.595], [5.054, 0.336, 18.082], [10.202, 1.985, 17.431], [6.647, 0.712, 22.276], [1.918, 9.515, 14.035], [2.474, 3.028, 19.781], [10.147, 9.841, 23.742], [1.398, 8.548, 23.372], [4.897, 9.799, 21.791], [1.399, 1.829, 21.985], [8.33, 9.852, 19.558], [1.28, 4.535, 19.538], [4.898, 4.55, 21.791], [6.648, 2.148, 23.802], [6.648, 9.839, 23.747], [4.898, 8.545, 23.375], [10.148, 5.726, 20.185], [8.397, 1.828, 21.985], [3.147, 0.712, 22.277], [3.042, 7.113, 18.137], [1.397, 7.078, 21.984], [4.964, 9.641, 19.773], [10.146, 5.963, 22.277], [4.898, 3.296, 23.374], [1.672, 7.277, 13.565], [4.68, 2.268, 14.949], [1.261, 4.494, 15.862], [6.615, 4.69, 11.324], [5.8, 9.045, 12.287], [9.175, 5.351, 11.343], [7.787, 5.233, 17.917], [5.082, 0.59, 12.046], [1.979, 5.322, 10.246], [6.652, 2.398, 16.428], [3.16, 5.673, 20.018], [7.8, 7.643, 13.534], [5.443, 4.623, 15.12], [10.024, 3.364, 19.119], [7.607, 4.356, 15.896], [8.399, 0.984, 18.243], [8.196, 10.372, 14.927], [1.488, 9.828, 16.325]]}, "structure_after_r2SCAN": {"cell_angstrom": [10.5, 10.5, 29.0], "elements": "O O Si O O O O O O Si Si Si Si O O Si O Si O O O Si Si O O Si O O Si O O O O Si O Si Si O O Si O O O O O O O O Si O O O Si O O O O Si Si Si Si O Si Si O O O O O Si O O Hf O O Hf O Hf Hf O O O Hf Hf O O Hf O Hf O Hf O O O Hf O Hf O O O O O Hf O O O O O O O O O O O O O O O O Hf O O Hf Hf O O O Hf O O Hf Hf O O O Hf O O Hf Hf O Hf Hf Hf Y Y Y O O O O Y Tl O O O O O Y O Tl Y", "tags": "110010010100100011101110111010101001111001101001011001010110000100111010212121212121211122222212111112212222111211112111111211222211222212212122111111111111111111", "positions_angstrom": [[10.171, 7.563, 14.413], [4.262, 8.552, 9.799], [0.344, 5.976, 6.124], [9.718, 9.804, 5.313], [3.112, 3.788, 14.736], [4.152, 6.838, 7.811], [7.251, 0.693, 5.197], [4.264, 3.918, 10.477], [0.529, 8.757, 7.431], [8.565, 10.252, 10.488], [0.458, 9.596, 8.803], [3.5, 6.407, 6.384], [7.091, 8.359, 12.093], [6.832, 5.11, 6.674], [0.654, 3.058, 7.856], [5.507, 4.121, 6.543], [7.173, 10.323, 9.654], [9.826, 4.799, 12.636], [7.858, 5.557, 9.048], [6.113, 8.684, 7.817], [2.995, 10.126, 11.534], [4.441, 2.761, 9.283], [7.715, 5.766, 10.639], [4.323, 5.068, 5.927], [7.977, 6.715, 15.796], [2.894, 8.752, 10.652], [0.791, 5.305, 13.042], [5.189, 3.599, 8.051], [1.339, 2.041, 8.873], [5.562, 2.706, 5.671], [7.282, 7.301, 10.862], [8.28, 10.356, 7.4], [8.222, 9.554, 11.89], [6.818, 10.139, 8.084], [4.544, 0.043, 5.281], [10.4, 1.945, 11.555], [4.057, 5.088, 14.352], [2.508, 7.5, 11.551], [9.636, 9.351, 9.682], [5.759, 1.071, 5.834], [3.595, 9.379, 7.431], [3.288, 1.366, 13.238], [2.934, 2.27, 8.759], [9.48, 6.137, 7.054], [10.473, 0.793, 15.789], [8.721, 3.647, 7.404], [3.735, 7.748, 5.422], [1.693, 9.031, 9.63], [0.486, 8.895, 5.797], [0.906, 2.471, 10.387], [9.842, 3.174, 12.455], [1.92, 6.02, 6.602], [4.563, 8.34, 8.235], [5.538, 2.803, 12.688], [1.916, 9.595, 5.352], [5.129, 1.547, 10.023], [0.292, 7.362, 5.228], [2.192, 0.287, 12.862], [5.216, 4.13, 11.824], [8.717, 0.44, 5.929], [3.476, 9.358, 5.803], [0.119, 4.393, 5.645], [10.071, 3.192, 6.64], [8.7, 6.935, 14.399], [9.642, 1.796, 5.927], [0.574, 0.648, 8.427], [0.725, 0.865, 12.426], [9.139, 1.228, 10.829], [3.024, 6.266, 14.811], [8.234, 5.179, 7.541], [8.812, 5.296, 13.854], [5.866, 0.78, 7.43], [6.718, 6.059, 21.996], [1.36, 8.539, 17.907], [4.97, 7.172, 21.705], [4.91, 9.842, 16.01], [6.717, 4.686, 23.468], [5.003, 4.741, 19.276], [1.471, 3.395, 23.096], [6.346, 8.698, 16.618], [3.22, 4.686, 23.467], [6.729, 5.864, 19.883], [8.47, 8.645, 23.092], [3.176, 1.956, 18.138], [1.472, 9.9, 21.51], [3.401, 0.953, 16.17], [8.544, 4.61, 19.454], [1.419, 0.738, 18.018], [3.218, 6.059, 21.994], [3.219, 9.936, 23.468], [10.219, 0.812, 21.992], [10.219, 4.688, 23.469], [3.22, 2.245, 23.523], [6.72, 7.495, 23.521], [1.586, 9.802, 19.406], [1.471, 4.65, 21.512], [7.165, 7.261, 17.769], [10.232, 10.541, 19.883], [5.527, 0.3, 14.401], [4.854, 3.14, 17.842], [4.972, 6.272, 17.898], [8.468, 4.65, 21.514], [8.47, 3.395, 23.096], [1.71, 5.721, 17.552], [10.22, 2.247, 23.52], [3.218, 7.494, 23.519], [4.97, 1.924, 21.706], [10.22, 7.498, 23.52], [6.888, 3.342, 19.393], [3.431, 8.568, 19.37], [4.32, 5.18, 12.717], [8.468, 9.9, 21.508], [6.691, 0.606, 19.865], [8.788, 8.352, 18.19], [6.595, 8.547, 19.359], [3.27, 0.61, 19.798], [8.469, 7.174, 21.705], [1.648, 3.131, 17.35], [9.81, 3.583, 16.08], [6.601, 1.908, 18.08], [3.464, 8.533, 16.35], [5.163, 0.397, 17.826], [10.267, 2.036, 17.296], [6.719, 0.809, 21.996], [1.936, 9.566, 13.896], [3.025, 3.376, 19.56], [10.219, 9.938, 23.462], [1.47, 8.645, 23.092], [4.969, 9.897, 21.511], [1.471, 1.926, 21.705], [8.406, 9.891, 19.32], [1.388, 4.56, 19.257], [4.97, 4.648, 21.51], [6.72, 2.245, 23.522], [6.72, 9.936, 23.467], [4.97, 8.643, 23.095], [10.248, 5.759, 19.89], [8.469, 1.926, 21.705], [3.219, 0.809, 21.996], [3.076, 7.186, 17.923], [1.469, 7.175, 21.704], [5.065, 9.711, 19.515], [10.218, 6.06, 21.996], [4.97, 3.394, 23.094], [1.667, 7.343, 13.513], [4.788, 2.348, 14.882], [1.31, 4.55, 15.707], [6.621, 4.784, 11.303], [5.677, 9.035, 12.173], [9.197, 5.458, 11.283], [7.895, 5.254, 17.702], [5.098, 0.63, 12.029], [2.024, 5.337, 10.264], [6.836, 2.401, 16.145], [3.162, 5.889, 19.761], [7.616, 7.616, 13.425], [5.489, 4.71, 15.008], [10.104, 3.326, 19.035], [7.677, 4.407, 15.72], [8.493, 1.004, 17.963], [8.302, 10.366, 14.962], [1.598, 9.964, 16.134]]}, "run_times": ["melt and quench of 2 cells with the learned potential PET-MAD, 64 runs (162 atoms): 1,993 to 5,493 s each on 4 vCPUs (AMD EPYC, Intel Xeon).", "r²SCAN relaxation, 126 runs (162 atoms): 98 to 1,571 s each on 16 vCPUs (AMD EPYC, Intel Xeon).", "HSE06 single point, 3 runs (162 atoms): 834 to 1,563 s each on 16 vCPUs (Intel Xeon)."]}